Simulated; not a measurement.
{"formula": "Ba2MgIr", "space_group": "R3m", "property": "Bader charges", "method": {"name": "r²SCAN+rVV10, with Bader's analysis of the density", "program": "our DFT code", "known_error": "In our tests on over 100 crystals, our DFT code's and VASP's mean charges of an element differed by 0.01 e in the median, and by about 0.3 e at most, in perchlorates, where our DFT code's match a calculation with all the electrons."}, "notes": ["Sites are numbered by element in the order of the structure's list, and are given only where an element's atoms differ by 0.05 e or more.", "A Bader charge is not an oxidation state: in a salt it's usually smaller, and in an alloy it also counts how the atoms share the space.", "Our own script averages the atoms' charges, and gives any maximum of the density on a bond between two like atoms of a non-metal or metalloid to those atoms.", "Electrons between the atoms, as in an electride, count as an atom's unless the density has a maximum there.", "The values leave out spin–orbit coupling."], "caution": "The crystal's structure or ground state is in some doubt; see the notes after the results.", "structure": {"cell": {"a": 4.577, "c": 25.023}, "sites": [["Ba", "3a", 0, 0, 0], ["Ba", "3a", 0, 0, 0.1687], ["Mg", "3a", 0, 0, 0.4177], ["Ir", "3a", 0, 0, 0.7513]], "relaxed_in": "r²SCAN+rVV10", "starting_structure": "a calculated one from the Alexandria database"}, "values": {"mean_charges_e": {"Ba": 0.81, "Mg": 1.19, "Ir": -2.81}, "charges_of_unlike_sites_e": {"Ba1": 0.85, "Ba2": 0.76}, "mean_basin_volumes_Å3": {"Ba": 46.2, "Mg": 11.9, "Ir": 47.0}}, "ground_state": {"method": "r²SCAN+rVV10", "program": "our DFT code", "energy_above_hull_meV_per_atom": 80, "magnetic_order": "ferromagnetic", "kind_of_order_is_decided_in_this_method": false}, "notes_on_the_results": {"notes": ["The remaining notes are on the crystal's structure and ground state.", "The magnetic order is undecided, since a rougher run with opposed spins, which are slight within the atomic spheres, ended near or below parallel spins and wasn't followed up. DFT often gives a metal weak moments that the real one lacks, so this one's may not be real."]}, "run_times": {"this_property": ["Our DFT code, r²SCAN+rVV10 single point with Bader charges, 2 runs (4 atoms, 1,728 k-points, spin-polarised): 61 to 73 s each on 16 vCPUs (AMD EPYC)."]}}